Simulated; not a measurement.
{"kind": "the pinning of a ferroelectric domain wall by a point defect", "material": "AlN", "phase": "wurtzite (P6₃mc), whose non-polar parent has flat hexagonal layers. That phase is assumed, and needn't be the stable one, nor switch in practice", "condition": "a bulk crystal strained across its polar axis, by +2% in both directions, with c relaxed, as in a film", "wall": "180° wall on (21-30), an IDB* with a kink every 2½ cells, whose step moves those kinks", "defect": "O in place of N, with a charge of +1", "site": "at (0.667, 0.333, 0) of the non-polar parent's cell", "method": "Plane-wave PAW DFT at 0 K, with no applied field and no zero-point energy, in our DFT code, whose builds are named with the runs below. The main method is r²SCAN+rVV10, on whose forces the structures were relaxed. The periodic cell has 216 sites and two walls, and is 28 Å long. Its vectors are held at the clean cell's, midway through a step. The defect repeats every 8.4 Å along the wall, one to 82 Å², and every energy is for that area. A uniform background balances its charge, with no correction. Its images make a charged sheet, whose field can attract a wall that is more polarisable than a domain. One wall was put at 8 places, 1.0 Å apart. At each, the defect began on its own site, wherever the switching had carried that, and its diffusion wasn't searched. Deep in a domain the defect lies 8.6 Å or more from either wall. Each time DFT relaxed it, the learned potential PET-MAD then relaxed 11 shaken copies, and DFT tried the lowest other forms that it found, and those from the wall's other places, if any. A wall's stated distance leaves out any slide or lean of under a fifth of a step. At its lowest place, the host's moves and any empty site count from a clean cell whose wall lies only about there, which can shift them by 0.1 Å or more. A climbing elastic band joins each place to the next. It began on the clean wall's path, and on another too where PET-MAD found a lower one from other orders of the moving rows. The values in r²SCAN, PBEsol, LDA and HSE06 are single points on the main method's structures, stretched to each one's own lattice, which tend to agree better than separate relaxations would. Our DFT code's energies are on a shifted 2×2×1 k-mesh, at a cutoff of 540 eV (510 in HSE06). Its search for lower electronic states was on for each of those points, which were closed shells, without spin.", "numerical_checks": "For 55 cases in AlN, GaN and ZnO, a cell of 1.5 or 2 times the area, with longer columns, changed 54 bindings by 0.012 eV on average (7% of their mean size, and 0.15 eV at most, though some under 0.04 eV rose by half or more), and one by 0.22 eV, or 46% (GaN's N vacancy with a charge of +3, which took another form in the wider cell). But the barrier through the defect, less the clean wall's, fell in 46 of the 47 that have one, on average by about 100% of its mean size, and in nine enough to change its sign. For three defects in PbTiO₃, at 2.25 times the area, those two changes were 27% and 87%. For six at HfO₂'s Pbca wall, at twice the area, they were 7% and 104%, and for a charged vacancy the second changed sign. At another of HfO₂'s (010) walls three bindings fell by 8 to 38%, most for a charged vacancy that had held the wall partway through a step. So barriers, and such bindings, hold only for the cell that is named. Other walls of fluorites, and the niobates, hadn't been compared so. In 16 cases VASP's bindings on the same structures differed by 4% on average. Three times as many shaken copies changed none of 15 defects in AlN, HfO₂ and PbTiO₃ by over 1 meV, but shakes can miss a lower form altogether. Only fluorites can have had such starts, and the method says if they did. ", "series": ["The 180° wall on (21-30), an IDB* with a kink every 2½ cells, whose step moves those kinks, in AlN, a bulk crystal strained across its polar axis, by +2% in both directions, with c relaxed, as in a film, with a defect at (0.667, 0.333, 0) of the non-polar parent's cell, in a supercell of 216 sites, changing the defect", "The 180° wall on (21-30), an IDB* with a kink every 2½ cells, whose step moves those kinks, in AlN, with O in place of N, with a charge of +1, at (0.667, 0.333, 0) of the non-polar parent's cell, changing the biaxial strain"], "lab_check": "No measured barrier or binding energy was found, nor any directly measured wall energy, so those are unchecked. The main method met five of six marks on walls' structure and gap, which were set beforehand. At GaN's (10-10) wall one domain's Ga layers lie 7.5 pm along c from the other's N layers, against a measured 8 ± 1 (7% less), and the wall expands by 4.7 pm, against 0 ± 4, which is the miss (1.7% of the planes' spacing; Labat et al., doi:10.1021/acsnano.5b03857). That plane is lower than (11-20), as is seen. The gap there is unchanged within 0.4%, where luminescence suggests a fall of 0.55% (arXiv:1607.04036). That met its mark only barely, so small changes of a gap shouldn't be trusted. In GaN with 31% Sc, the steps between facing columns are 2% larger for the metals, and 15% smaller for N, than those imaged in a film that its authors modelled at that share (arXiv:2312.08645).", "frame": "The wall lies in the xy plane, with the domain A above it and B below, and a step moves it upwards, so that B grows. From the non-polar parent, A's cations are shifted against its anions towards +x, and B's towards −x, and at a 90° wall both towards +z as well. A row is a line of atoms along x.", "meanings": "The binding energy is how far the lowest of the wall's places lies below the defect deep in the domain that it prefers. It's about zero or negative for a defect that repels the wall. The highest climb is the largest rise from any place to a later one as the wall passes, where steps beyond those calculated are taken to have the clean barrier.", "binding_energy_eV": {"r²SCAN+rVV10": 0.121, "r²SCAN": 0.12, "PBEsol": 0.117, "LDA": 0.118, "HSE06": 0.124}, "energy_deep_in_B_less_that_deep_in_A_eV": {"r²SCAN+rVV10": 0.0, "r²SCAN": 0.0, "PBEsol": 0.0, "LDA": 0.0, "HSE06": 0.0}, "clean_wall's_barrier_eV": {"r²SCAN+rVV10": 0.835, "r²SCAN": 0.843, "PBEsol": 0.752, "LDA": 0.779, "HSE06": 0.824}, "barrier_of_the_step_through_the_defect_upwards_and_downwards_eV": {"r²SCAN+rVV10": [0.68, 0.679], "r²SCAN": [0.697, 0.696], "PBEsol": [0.605, 0.604], "LDA": [0.625, 0.625], "HSE06": [0.674, 0.673]}, "highest_climb_to_pass_the_defect_upwards_and_downwards_eV": {"r²SCAN+rVV10": [0.956, 1.011], "r²SCAN": [0.963, 1.02], "PBEsol": [0.869, 0.917], "LDA": [0.897, 0.945], "HSE06": [0.948, 1.002]}, "agreement": "The methods agree on the sign of the defect's binding energy to the wall, and span 6% of the largest value. The methods agree on the sign of the barrier of the step through the defect, as the mean of its two directions, less the clean wall's, and span 6% of the largest value. The methods agree on the sign of the highest climb to pass the defect, in the harder direction, less the clean wall's barrier, and span 7% of the largest value.", "as_the_wall_passes": {"states": ["defect deep in A", "wall 3.8 Å below the defect", "top of band 1", "wall 2.8 Å below the defect", "top of band 2", "wall 1.7 Å below the defect", "top of band 3", "wall 0.7 Å below the defect", "top of band 4", "wall 0.3 Å above the defect", "top of band 5", "wall 1.4 Å above the defect", "top of band 6", "wall 2.4 Å above the defect", "top of band 7", "wall 3.5 Å above the defect", "defect deep in B"], "energies_eV": {"r²SCAN+rVV10": [0.0, -0.005, 0.878, 0.035, 0.891, 0.043, 0.815, -0.096, 0.584, -0.095, 0.719, -0.121, 0.788, 0.02, 0.824, -0.024, 0.0], "r²SCAN": [0.0, -0.005, 0.887, 0.036, 0.9, 0.044, 0.825, -0.095, 0.602, -0.094, 0.727, -0.12, 0.798, 0.021, 0.831, -0.024, 0.0], "PBEsol": [0.0, -0.004, 0.79, 0.031, 0.8, 0.037, 0.727, -0.095, 0.509, -0.095, 0.639, -0.117, 0.702, 0.017, 0.743, -0.021, 0.0], "LDA": [0.0, -0.004, 0.817, 0.031, 0.826, 0.037, 0.75, -0.097, 0.529, -0.096, 0.665, -0.118, 0.726, 0.017, 0.77, -0.021, 0.0], "HSE06": [0.0, -0.004, 0.866, 0.034, 0.878, 0.042, 0.804, -0.1, 0.574, -0.099, 0.704, -0.124, 0.778, 0.02, 0.813, -0.023, 0.0]}}, "in_r²SCAN+rVV10": {"clean_wall_energy_mJ_per_m2": 263, "single_domain": {"lattice_Å": {"a": 3.166, "c": 4.914}, "tensile_stress_GPa": {"a": 9.0, "c": 0.0}, "change_of_polarisation_as_the_wall_passes_by_Berry_phases_µC_per_cm2": 251.0}, "deep_in_A": {"O in place of N": {"distances_to_the_nearest_counter_ions_Å": [1.96, 1.98, 1.98, 1.99, 3.06], "Bader_charge": -1.8}, "furthest_move_of_a_host_atom": "Al, by 0.08 Å"}, "deep_in_B": {"O in place of N": {"distances_to_the_nearest_counter_ions_Å": [1.96, 1.98, 1.98, 1.99, 3.06], "Bader_charge": -1.8}, "furthest_move_of_a_host_atom": "Al, by 0.08 Å"}, "at_the_lowest_of_the_wall's_places": {"O in place of N": {"distances_to_the_nearest_counter_ions_Å": [1.95, 1.95, 1.98, 2.01, 3.06], "Bader_charge": -1.79}, "furthest_move_of_a_host_atom": "Al, by 0.12 Å"}}, "from_the_last_filled_level_to_the_first_empty_one_on_the_k-mesh_deep_in_A_deep_in_B_and_at_the_lowest_place_eV": {"about": "The charged sheet bends the bands across this cell, which can narrow these by 1 eV or more, and in a squat cell its images can widen them. So they're neither the crystal's gap nor a lone defect's level.", "r²SCAN+rVV10": [4.65, 4.66, 4.56], "HSE06": [5.4, 5.41, 5.32], "with_the_walls_and_no_defect": {"r²SCAN+rVV10": 5.22, "HSE06": 5.98}}, "structure_in_r²SCAN+rVV10": {"about": "The atoms within 3.9 Å of the defect at the lowest of the wall's places, in Å from it.", "atoms": ["O 0.000 0.000 0.000", "Al -0.585 -1.827 -0.320", "Al -0.582 1.241 -1.390", "Al 0.088 0.640 1.876", "Al 2.014 0.007 0.018", "N 1.973 0.605 1.794", "N 2.423 -1.781 -0.311", "N 2.421 1.211 -1.345", "N -2.457 -1.760 -0.308", "N -2.457 1.199 -1.330", "Al -3.064 0.003 0.003", "N -0.017 0.603 -3.059", "N -0.018 -2.373 -2.028", "N -0.026 -2.965 1.050", "N -0.015 2.991 -0.993", "N -0.464 2.388 2.143", "N -0.479 -0.586 3.160", "N -2.916 0.609 1.797", "Al 1.887 -2.385 -2.055", "Al 1.887 0.606 -3.092", "Al -0.578 -1.189 -3.434", "Al 1.885 3.012 -0.999", "Al 1.902 -2.994 1.060", "Al 0.070 -2.376 2.873", "Al -0.567 3.633 0.708"]}, "run_times": ["r²SCAN+rVV10 relaxation of the unit cell in our DFT code, with starts or steps proposed by the learned potential PET-MAD, and its Berry phases, 2 runs (4 atoms): 26 to 32 s each on 8 vCPUs (AMD EPYC).", "r²SCAN+rVV10 relaxations and elastic bands of a clean wall in our DFT code, with starts or steps proposed by the learned potential PET-MAD (108 atoms): 899 s on 8 vCPUs (AMD EPYC).", "r²SCAN+rVV10 single points in our DFT code, with a search for lower electronic states (108 atoms): 88 s on 8 vCPUs (AMD EPYC).", "r²SCAN+rVV10 relaxations and elastic bands of the clean wall in the defect's cell, in our DFT code, with starts or steps proposed by the learned potential PET-MAD (216 atoms): 2,197 s on 16 vCPUs (AMD EPYC).", "r²SCAN+rVV10 relaxations of the defect with the wall at one place, in our DFT code, with starts or steps proposed by the learned potential PET-MAD, 10 runs (216 atoms): 95 to 911 s each on 16 vCPUs (AMD EPYC, Intel Xeon).", "r²SCAN+rVV10 relaxations in our DFT code, where the defect's forms at the wall's places differed, from each other's: 6 s on 16 vCPUs (Intel Xeon Platinum 8488C).", "r²SCAN+rVV10 elastic bands of one step of the wall, in our DFT code, with starts or steps proposed by the learned potential PET-MAD, 7 runs (216 atoms): 672 to 1,812 s each on 16 vCPUs (Intel Xeon, Intel Xeon 6975P-C, Intel Xeon Platinum 8488C).", "r²SCAN+rVV10 single points in our DFT code, with a search for lower electronic states, 2 runs (216 atoms): 529 to 884 s each on 16 vCPUs (Intel Xeon, Intel Xeon 6975P-C).", "r²SCAN relaxation of the unit cell in our DFT code, with starts or steps proposed by the learned potential PET-MAD, and its Berry phases, 2 runs (4 atoms): 22 to 35 s each on 8 vCPUs (AMD EPYC).", "r²SCAN single points in our DFT code, with a search for lower electronic states, 2 runs (216 atoms): 759 to 886 s each on 16 vCPUs (AMD EPYC, Intel Xeon Platinum 8488C).", "PBEsol relaxation of the unit cell in our DFT code, with starts or steps proposed by the learned potential PET-MAD, and its Berry phases, 2 runs (4 atoms): 20 to 24 s each on 8 vCPUs (AMD EPYC).", "PBEsol single points in our DFT code, with a search for lower electronic states, 2 runs (216 atoms): 374 to 877 s each on 16 vCPUs (Intel Xeon, Intel Xeon Platinum 8259CL).", "LDA relaxation of the unit cell in our DFT code, with starts or steps proposed by the learned potential PET-MAD, and its Berry phases, 2 runs (4 atoms): 17 to 24 s each on 8 vCPUs (AMD EPYC).", "LDA single points in our DFT code, with a search for lower electronic states, 2 runs (216 atoms): 282 to 563 s each on 16 vCPUs (Intel Xeon).", "HSE06 relaxation of the unit cell in our DFT code, with starts or steps proposed by the learned potential PET-MAD, 2 runs (4 atoms): 19 to 27 s each on 8 vCPUs (AMD EPYC).", "HSE06 single points in our DFT code, with a search for lower electronic states (216 atoms): 6,564 s on 16 vCPUs (Intel Xeon).", "HSE06 single points in our DFT code, with a search for lower electronic states (216 atoms): 184 s on one H100."]}